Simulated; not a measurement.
{"film": "amorphous In–Ga oxide (In:Ga = 2:1)", "defect": "one H in an oxygen vacancy", "method": "Plane-wave PAW DFT in VASP 6.6.1, with the potentials In_d, Ga_d_GW, Zn, O and H, at 450 eV, in a periodic amorphous cell of about 72 metal atoms, made self-consistent at the one k-point (¼, ¼, ¼). Each run begins with a rough one in PBEsol, which in a charged cell gives a BRMIX warning, as it starts from neutral atoms. Every run is a single point at a structure that r²SCAN relaxed in our DFT code, in a cell that a learned potential had quenched. A defect's structure is a minimum from a search about one site. It needn't be the lowest there, nor its charge the stable one. The cell has one defect for about 100 O, and a uniform background cancels any charge. Its O are matched to the perfect film's by the least movement, which also names any vacant site, and a distance from the defect is from the nearest of that site and its H. r²SCAN and LAK are meta-GGAs, and HSE06 is a screened hybrid. A quadrupole coupling, as NMR sees it, is C_Q = eQV_zz/h, where V_zz is the largest principal value in size of the electric field gradient at the nucleus, with the atoms at rest and no spin. η is that tensor's asymmetry, from 0 to 1, and near 1 the sign of C_Q means little. Q is 2.85783 for ²H, −25.58 for ¹⁷O, 772 for ¹¹⁵In, 107 for ⁷¹Ga and 122 for ⁶⁷Zn, in mb (Pyykkö, Mol. Phys. 116, 1328, 2018), the last good to 8%. The cores are frozen, so their polarisation is left out. The atoms described are any H, any hydroxyl's O, the nearest metal to any H on metal and, where electrons are trapped, the nearby metal or pair of metals whose spheres gain most s electrons in r²SCAN. Beside an H, those must also match the metals that hold the electrons in our DFT code. If that leaves no O or no metal, the most changed one is added, which is that within 4 Å whose 1s level the defect moves most, up or down. In, Ga and Zn count as bonded to O within 2.65, 2.35 and 2.5 Å, and to H within 2.45, 2.2 and 2.25, and H to O within 1.3.", "film's_making": "The film is modelled by 8 cubic, periodic and stoichiometric cells of 180 atoms, with no surface and no hydrogen of their own. A learned potential cooled each from a melt, at 10 K/ps from 1,900 to 700 K, at no pressure. r²SCAN relaxed the cells to zero pressure, though a cube keeps a shear stress of about 1 GPa, and aged them: it put a vacancy (neutral, and +2) or a proton at each O, or a hydride beside each metal atom, relaxed, undid that and relaxed again, and kept any form that was over 0.04 eV lower with no O–O or metal–metal bond. A wider search can still find lower ones. A sputtered or ALD film isn't made so, and its structure may differ.", "known_errors": "Against PySCF's r²SCAN with all electrons in 11 small molecules, the gradients at In, Ga and Zn were on average 10 to 12% too small with the usual potentials, and 2 to 4% with semicore ones, which free the next s and p shells. With either they were about 4% too small at O, and 3% too large at H. In four cells of amorphous InGaZnO₄, semicore potentials raised In's by 10%, Ga's by 9% and Zn's by 4%. No value here is corrected for that. In five defects' cells with the usual potentials, a cutoff of 600 eV or four k-points moved an element's in r²SCAN by under 1% on average. No larger cell was tried, and no second code has repeated a film.", "lab_check": "Against seven measured couplings of Zn, Ga and O in crystalline oxides and hydroxides, r²SCAN's median miss was 20%, which misses our bar of 15%, LAK's 20% and HSE06's 18%. r²SCAN's were 20 to 26% too small at three Ga, 43% at the one Zn, and up to 17% too large at three O. With semicore potentials, which we tried afterwards, its median miss was 18%. We found none at In or H, or in a film.", "series": "Quadrupole couplings: single H atoms in oxygen vacancies in amorphous In–Ga oxide (In:Ga = 2:1)", "cell": {"name": "cell 5, site 160, from a later search", "atoms_with_no_defect": "In48 Ga24 O108", "side_Å": 13.2, "film's_density_g/cm³": 6.44}, "charge": "−1", "hydrogen_is": "H on metal", "metals_about_the_vacant_site_in_the_perfect_film": "InGa2", "atoms_within_4_Å_of_the_defect_or_described_below,_by_their_numbers_in_this_cell,_xyz_in_Å": "the vacant site: -0.68 0.53 -1.18; H 179: 0.00 0.00 0.00; Ga 51: 0.30 -1.13 -1.02; Ga 64: -2.06 1.28 -0.54; In 40: -0.42 1.68 -2.72; O 173: 1.36 0.23 -2.24; O 165: -0.84 -2.42 0.16; O 152: 2.35 0.47 1.04; O 158: -0.55 -1.84 -2.46; O 118: -2.53 0.17 0.93; O 136: -0.08 -0.33 2.88; In 7: -1.56 -1.54 1.90; O 117: 1.71 -2.27 -0.63; In 41: 2.46 1.48 -0.87; O 114: -1.39 0.33 -4.20; Ga 53: 1.42 0.89 2.63; O 157: -1.88 2.83 0.55; O 97: -3.59 -0.65 -1.57; O 110: 1.21 3.01 -1.76; O 172: -3.35 2.27 -1.53; In 32: -2.43 -1.26 -3.19; O 80: 0.36 2.42 2.30; O 105: 2.06 -2.20 2.17; In 4: 0.83 -3.56 0.99; In 8: 3.45 -1.43 0.70; Ga 57: -1.45 2.72 2.30; Ga 56: 2.19 -0.16 -3.86", "about_this_form": ["A wider search in r²SCAN has since found a lower form at this site and charge.", "In r²SCAN this form's highest filled level lies over the conduction edge or within 0.3 eV of it, so in a larger cell the band may take its electrons.", "Its H is bonded as at charge +1, and metals nearby trap the two further electrons. Except in Ga-rich films with no In, such forms nearly always lie over their site's form at +1 in HSE06, even with the Fermi level at the conduction edge."], "nuclei": [{"nucleus": "²H of atom 179", "is": "an H on metal", "neighbours_(and_how_many_O_each_metal_has)": "Ga at 1.55 Å (4 O); nearest O at 2.56 and 2.61 Å", "C_Q_MHz": {"r²SCAN": 0.075, "LAK": 0.078, "HSE06": 0.076}, "η": {"r²SCAN": 0.08, "LAK": 0.08, "HSE06": 0.07}}, {"nucleus": "¹⁷O of atom 158", "is": "the most changed O within 4 Å", "neighbours_(and_how_many_O_each_metal_has)": "Ga at 1.82 Å (4 O), Ga at 1.93 Å (5 O), In at 2.09 Å (6 O)", "from_the_defect_Å": 2.7, "in_the_perfect_film": "Ga at 1.88 Å (5 O), Ga at 2.02 Å (5 O), In at 2.12 Å (6 O), In at 2.41 Å (5 O)", "moved_from_there_Å": 0.34, "in_the_perfect_film_in_r²SCAN": {"C_Q_MHz": 2.29, "η": 0.89}, "C_Q_MHz": {"r²SCAN": 5.39, "LAK": 5.1, "HSE06": 5.57}, "η": {"r²SCAN": 0.17, "LAK": 0.18, "HSE06": 0.17}}, {"nucleus": "⁷¹Ga of atom 51", "is": "the nearest metal to an H on metal", "neighbours": "O at 1.82, 1.85, 2.09 and 2.10 Å; H at 1.55 Å; nearest metal In at 3.20 Å", "from_the_defect_Å": 1.55, "in_the_perfect_film": "O at 1.87, 1.88, 1.90, 2.02 and 2.03 Å; nearest metal In at 3.27 Å", "moved_from_there_Å": 0.13, "in_the_perfect_film_in_r²SCAN": {"C_Q_MHz": -20.1, "η": 0.78}, "C_Q_MHz": {"r²SCAN": -33.9, "LAK": -34.0, "HSE06": -34.7}, "η": {"r²SCAN": 0.76, "LAK": 0.78, "HSE06": 0.78}}, {"nucleus": "¹¹⁵In of atom 40", "is": "a metal with a share of the trapped electrons", "neighbours": "O at 2.17, 2.23, 2.31 and 2.34 Å; nearest metal Ga at 2.76 Å", "from_the_defect_Å": 1.94, "in_the_perfect_film": "O at 2.13, 2.15, 2.21, 2.27, 2.29 and 2.30 Å; nearest metal Ga at 3.21 Å", "moved_from_there_Å": 0.66, "s_electrons_gained_in_r²SCAN": 0.19, "in_the_perfect_film_in_r²SCAN": {"C_Q_MHz": 183, "η": 0.23}, "C_Q_MHz": {"r²SCAN": -216, "LAK": -231, "HSE06": -235}, "η": {"r²SCAN": 0.97, "LAK": 0.87, "HSE06": 0.92}}, {"nucleus": "⁷¹Ga of atom 64", "is": "a metal with a share of the trapped electrons", "neighbours": "O at 1.90, 1.90 and 1.91 Å; nearest metal In at 2.76 Å", "from_the_defect_Å": 1.7, "in_the_perfect_film": "O at 1.85, 1.87, 1.92, 1.92 and 2.24 Å; nearest metal In at 3.17 Å", "moved_from_there_Å": 0.38, "s_electrons_gained_in_r²SCAN": 0.1, "in_the_perfect_film_in_r²SCAN": {"C_Q_MHz": 16.8, "η": 0.47}, "C_Q_MHz": {"r²SCAN": 16.1, "LAK": 17.0, "HSE06": 16.6}, "η": {"r²SCAN": 0.75, "LAK": 0.78, "HSE06": 0.74}}], "other_atoms_within_4_Å": {"columns": "the atom (and its neighbours), its distance from the defect in Å, C_Q in MHz in the perfect film in r²SCAN, the same here in r²SCAN, LAK and HSE06, and η here in r²SCAN", "rows": ["O 173 (In2Ga2) 2.31 2.44 -2.26 -2.14 -2.35 0.92", "O 165 (In3Ga) 2.56 -1.71 1.86 1.81 1.92 0.72", "O 152 (In3Ga) 2.61 -3.48 -3.18 -3.05 -3.26 0.67", "O 118 (InGa2) 2.71 5.18 5.55 5.24 5.77 0.58", "O 136 (In2Ga2) 2.90 -2.62 -2.51 -2.36 -2.61 0.67", "In 7 (5 O, was 6 O) 2.90 -199 226 223 239 0.99", "O 117 (In2Ga2) 2.91 1.97 1.86 1.78 1.89 0.61", "In 41 (6 O) 3.00 143 149 148 158 0.23", "O 114 (In2Ga) 3.11 5.44 4.67 4.30 4.94 0.65", "Ga 53 (5 O) 3.12 10.7 10.9 10.9 11.3 0.77", "O 157 (InGa2) 3.12 5.27 5.24 4.84 5.49 0.59", "O 97 (In3, was In3Ga) 3.16 2.66 3.79 3.62 3.97 0.76", "O 110 (In2Ga) 3.17 5.33 4.51 -4.24 4.82 0.99", "O 172 (In2Ga) 3.21 3.90 4.85 4.45 5.21 0.50", "In 32 (6 O) 3.21 -148 -195 -194 -205 0.02", "O 80 (InGa2) 3.36 5.79 5.50 5.06 5.77 0.61", "O 105 (In3Ga) 3.71 2.16 -2.25 -2.18 -2.29 0.99", "In 4 (6 O) 3.78 -184 -221 -221 -232 0.50", "In 8 (7 O) 3.80 136 153 153 161 0.04", "Ga 57 (4 O) 3.84 30.9 30.7 30.8 31.7 0.54", "Ga 56 (4 O, was 5 O) 3.99 -23.6 -15.3 -15.5 -15.9 0.49"]}, "run_times": ["r²SCAN ground state, with core levels and field gradients, in VASP, 2 runs (180 atoms): 672 to 677 s each on 16 vCPUs (AMD EPYC).", "LAK ground state, with core levels and field gradients, in VASP (180 atoms): 989 s on 16 vCPUs (AMD EPYC).", "HSE06 ground state, with core levels and field gradients, in VASP (180 atoms): 2,870 s on 16 vCPUs (Intel Xeon)."]}